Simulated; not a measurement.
{"formula": "SrAl2Sb2O7", "space_group": "R32", "property": "quasiparticle band gap", "method": {"name": "G₀W₀ from r²SCAN, without phonons or spin–orbit coupling, but for the values that name the coupling", "program": "dft", "known_error": "In our tests on 25 oxides such as SnO₂, CaO and LaAlO₃, G₀W₀ from r²SCAN missed 12 measured band gaps by 0.4 eV on average, either way, and lay 0.3 above 13 edges of absorption."}, "notes": ["For the gap with spin–orbit coupling, each band edge is moved as the coupling moves it in r²SCAN.", "Excitons absorb light below this gap: by some tens of meV in a covalent semiconductor, by up to several tenths of an eV in an oxide, and by 1 to 4 eV where molecular ions or separate groups, such as NO₂⁻ or VO₄³⁻, hold them.", "The DFT code gives the quasiparticle levels, and our own scripts extrapolate them in plane waves and k-points and interpolate them onto a denser mesh of k-points.", "Coordinates of k are in the reciprocal axes of the conventional cell."], "values": {"band_gap_eV": 5.64, "gap_type": "indirect", "valence_top_at": "Γ", "conduction_bottom_at": "near k = (0.34, 0.34, 0)", "least_direct_gap_eV": 5.88, "least_direct_gap_at": "near k = (0.34, 0.34, 0)", "numerical_error_eV": 0.07, "quasiparticle_weight_at_valence_top": 0.8, "quasiparticle_weight_at_conduction_bottom": 0.83, "gap_between_the_same_states_in_r²SCAN_eV": 3.73, "gap_between_the_same_states_with_bare_exchange_eV": 10.5, "band_gap_with_spin_orbit_eV": 5.63, "least_direct_gap_with_spin_orbit_eV": 5.86}, "structure": {"cell": {"a": 5.36, "c": 23.355}, "sites": [["Sr", "3a", 0, 0, 0], ["Al", "6c", 0, 0, 0.4263], ["Sb", "6c", 0, 0, 0.2214], ["O", "3b", 0, 0, 0.5], ["O", "18f", -0.0002, 0.613, 0.0672]], "relaxed_in": "r²SCAN", "starting_structure": "a calculated one, made by putting other elements into a structure from the Materials Project or the Crystallography Open Database and relaxing it with the learned potential PET-OMat"}, "ground_state": {"method": "r²SCAN", "program": "dft", "energy_above_hull_meV_per_atom": 25, "band_gap_eV": 3.73, "band_gap_with_spin_orbit_eV": 3.72, "magnetic_order": "none"}, "notes_on_the_results": {"notes": ["On 32 k-points, with the screening and the empty bands cut off at 100 eV, G₀W₀'s gap is an unconverged 5.30 eV. Extrapolating the mesh, from 16 and 32 points, changes that by −0.01 eV. Extrapolating the basis, by runs with harder PAW files and cutoffs of up to 260 eV on a coarser mesh, and by a remainder that is fitted to higher cutoffs in small cells, changes it by +0.34 eV. An edge lies between the mesh's points, where the correction is interpolated. The numerical error is about ±0.07 eV, mostly from the basis.", "Spin–orbit coupling changes r²SCAN's gap by under 0.02 eV."]}, "run_times": {"this_property": ["G₀W₀@r²SCAN quasiparticle energies with their ground state, 5 runs (12 atoms): from 7 s (4 k-points, 484 bands, 100 eV screening cutoff) to 46 s (32 k-points, 484 bands, 100 eV screening cutoff) on 4 vCPUs (Intel Xeon), summing to 1.9 min.", "G₀W₀@r²SCAN quasiparticle energies with their ground state (12 atoms, 4 k-points, 1,902 bands, 260 eV screening cutoff): 15 s on 16 vCPUs (AMD EPYC).", "r²SCAN single point with band energies, 2 runs (12 atoms, 49 k-points, bands at 2 k-points): 7 to 8 s each on 4 vCPUs (Intel Xeon).", "r²SCAN+SOC single point with band energies (12 atoms, 49 k-points, with a search for the band edges over many further k-points): 13 s on 16 vCPUs (AMD EPYC).", "Together these used 16 vCPU-minutes."]}}